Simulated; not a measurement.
{"material": "perovskite SrHfO₃, as a (110) film at 0% biaxial strain", "wanted": "its permittivity, soft modes and gap, as a capacitor's dielectric", "series": ["perovskite SrMO₃, as a (110) film at 0% biaxial strain: M changes", "perovskite SrHfO₃, as a (hkl) film at 0% biaxial strain: the film's plane changes", "perovskite SrHfO₃, as a (110) film under biaxial strain: the strain changes", "perovskite AHfO₃, as a (110) film at 0% biaxial strain: A changes"], "method": "Plane-wave PAW DFT in VASP 6.6.1 (a patched build, r10), at 0 K and without spin, in a neutral periodic cell, Sr₄Hf₄O₁₂. It has a cutoff of 600 eV, mostly the GW potentials, a correction for Pulay stress, and 16 k-points, moved a quarter of a step off Γ. The learned potential PET-MAD searched for distortions from 34 shaken starts, in 2 orientations, and PBEsol relaxed its lowest 3 minima and went on from the lowest. Each functional relaxed the atoms and the lattice itself, and went on downhill wherever a vibration at Γ was unstable, alone or with a strain, whose stiffness was taken from the learned potential. So only distortions with this cell's period were tried. The film is a bulk cell with no surfaces, which can stretch and shear out of its plane. Its strain is counted from the stress-free cell's lattice in the same functional, made cubic at its own volume, and is positive in tension. Force constants are by central differences: along all 57 directions in PBEsol, and along the soft and polar ones (10 in r²SCAN+rVV10 and 12 in the LDA) in the others, with PBEsol's between the rest. Optical permittivities and Born charges are by perturbation theory, which VASP doesn't have for meta-GGAs. So each permittivity that is labelled r²SCAN+rVV10 has that functional's structure and forces, but PBEsol's optical part and Born charges on that structure. For fields of 1 MV/cm, the atoms are relaxed at fixed strain under the field's forces on their zero-field Born charges, with the symmetry that the field leaves. Gaps are on a finer mesh through Γ. A hybrid's is for the r²SCAN+rVV10 structure, as PBEsol's gap there plus the hybrid's change from it on a coarse mesh. The dielectric-dependent hybrid is PBE0 with its share of exact exchange set to 1 over PBEsol's mean optical permittivity there.", "definitions": "Permittivities are relative and at fixed strain, for one domain with classical ions at 0 K, and have no part from moving walls, hopping defects or carriers. a, b and c are the conventional axes of the ideal perovskite structure, as this cell deforms them. Where it shears them, values along a, b and c are along the three perpendicular directions that lie nearest to them. A mean is a third of the trace. A numerical range is for every force constant being 0.1 eV/Å² stiffer or softer, and a permittivity is given as over a value where a direction that carries a dipole is too flat to resolve. The permittivity between two fields is the change in electric displacement over the change in field, each applied to the relaxed cell. An axis's soft mode is the lowest transverse vibration that gives at least a tenth of the ions' permittivity along it, or else the one that gives most. Where several give about a tenth, a slight change in the forces can change which that is. Even with no strain, a film's plane can split equal vibrations, and so their share. Vibrations within 5 per cm of each other count as one. A negative frequency is an imaginary one. A polar distortion is one that allows a polarisation which the ions on their ideal sites wouldn't, and may be only a dopant's off-centring. Shifts are from the nearest ideal sites, less the anions' mean shift. Their polarisation has no part from the electrons, and includes that of the atoms that move around a dopant or vacancy, which isn't ferroelectricity. Space groups hold within 0.012 Å, and coordinations are Hoppe's effective ones. A cell's framework is the bonds of the cations on Hf's sites, up to 1.3 times each one's mean length. The cell counts as its phase while it keeps most of the ideal framework's bonds, gains few others, and keeps roughly its shape, so it may be tilted, distorted, or rebuilt around a dopant.", "known_errors": ["Against measurements, where the first method is judged by marks that were set beforehand. In these checks alone, a cell with any polar distortion counts as having a 1/ε of 0, since none of the measured crystals is ferroelectric.", "1/ε of zirconates, hafnates, scandates and like perovskites at room temperature, in r²SCAN+rVV10, PBEsol and the LDA: 22 values are off by a mean 10%, 13% and 11%, or with signs −2.5%, −8% and −2.3% (mark 20%). That passes.", "1/ε between undoped oxides or their axes, in r²SCAN+rVV10, PBEsol and the LDA: 20 changes are off by 23%, 24% and 26% of their mean size (mark 50%); the sign is right in 20, 20 and 20 of 20 (mark 80%). That passes. Scored again afterwards, with each polar cell's own permittivity: 20 changes are off by 24%, 26% and 26% of their mean size; the sign is right in 20, 19 and 20 of 20.", "Anatase's soft mode under strain, with no measurement on strained rutile, in r²SCAN+rVV10, PBEsol and the LDA: 3 changes are off by 113%, 121% and 62% of their mean size (mark 50%); the sign is right in 3, 3 and 3 of 3 (mark 100%). That misses.", "The permittivity in a field has no check against measurements for such oxides.", "Undoped oxides' soft modes at room temperature, in r²SCAN+rVV10, PBEsol and the LDA: 11 values are off by a mean 17%, 27% and 15%, or with signs −14%, −27% and −9% (mark 15%). That misses.", "Lattice constants from rutile to RuO₂, IrO₂ and SnO₂, in r²SCAN+rVV10, PBEsol and the LDA: 6 changes are off by 10%, 17% and 16% of their mean size (mark 20%); the sign is right in 6, 6 and 6 of 6 (mark 100%). That passes.", "Undoped oxides' lattice constants at room temperature, in r²SCAN+rVV10, PBEsol and the LDA: 12 values are off by a mean 0.2%, 0.3% and 1.2%, or with signs −0.2%, −0.3% and −1.2% (mark 0.5%). That passes.", "Undoped oxides' optical permittivity, which for the first method is PBEsol's on its structure, in r²SCAN+rVV10, PBEsol and the LDA: 7 values are off by a mean 15%, 16% and 15%, or with signs 15%, 16% and 15% (mark 10%). That misses.", "Undoped oxides' gaps, mostly optical ones, in HSE06, the dielectric-dependent hybrid, r²SCAN+rVV10, PBEsol and the LDA: 18 values are off by a mean 8%, 6%, 29%, 42% and 40%, or with signs −2.6%, 3.0%, −29%, −42% and −40% (mark 10%); 11 changes are off by 38%, 20%, 38%, 48% and 43% of their mean size (mark 50%); the sign is right in 10, 11, 10, 9 and 10 of 11 (mark 80%). That passes.", "A ferroelectric cell's permittivity is that of one frozen domain. So a dopant or strain that makes it more polar can lower it here, and yet raise it at room temperature, by bringing the Curie point nearer. No such permittivity has a check against measurements.", "A finer k-mesh moved a soft mode's force constant by up to 0.1 eV/Å² in rutile, anatase and SrTiO₃, which is about 3% of a permittivity of 100, and 30% of one of 1,000. Equivalent axes can differ by as much. Four cases were repeated whole on finer meshes, which moved their gaps by under 1%.", "In the first 63 repeats in Quantum ESPRESSO, with other potentials, PBEsol's 1/ε differed by a median 3%. Soft crystals differed more: KTaO₃'s permittivity was about 330 here and 2,500 there, and BaO's 109 and 75.", "The learned potential slightly favours polar forms. Of the first 135 cells that were searched again from another seed, two ended lower, by 1 and 4 meV per formula unit. "], "static_permittivity_normal_to_the_film": {"r²SCAN+rVV10": 27.8, "PBEsol": 30.7, "LDA": 28.6}, "static_permittivity_along_a_b_c": {"r²SCAN+rVV10": [27.3, 28.3, 27.1], "PBEsol": [29.6, 31.8, 29.2], "LDA": [27.4, 29.8, 27.0]}, "mean_static_permittivity": {"r²SCAN+rVV10": 27.6, "PBEsol": 30.2, "LDA": 28.1}, "principal_static_permittivities": {"r²SCAN+rVV10": [25.4, 28.3, 29.1], "PBEsol": [27.8, 31.0, 31.9], "LDA": [26.0, 28.4, 29.8]}, "optical_permittivity_along_a_b_c": {"PBEsol on the r²SCAN+rVV10 structure": [4.45, 4.42, 4.44], "PBEsol": [4.45, 4.42, 4.45], "LDA": [4.47, 4.44, 4.47]}, "normal to the film": {"static_permittivity's_numerical_range": {"r²SCAN+rVV10": [27.2, 28.5], "PBEsol": [29.9, 31.5], "LDA": [28.0, 29.3]}, "permittivity_between_fields_of_±1_MV_per_cm": {"r²SCAN+rVV10": 27.8, "PBEsol": 30.7, "LDA": 28.6}, "polarisation_gained_in_each_field_uC_per_cm2": {"r²SCAN+rVV10": [2.38, 2.38], "PBEsol": [2.63, 2.63], "LDA": [2.45, 2.45]}, "energy_stored_in_each_field_J_per_cm3": {"r²SCAN+rVV10": [1.19, 1.19], "PBEsol": [1.31, 1.31], "LDA": [1.23, 1.23]}}, "soft_mode_along_a_b_c_per_cm": {"r²SCAN+rVV10": [135, 131, 135], "PBEsol": [132, 123, 132], "LDA": [141, 129, 141]}, "its_share_of_the_ions'_permittivity": {"r²SCAN+rVV10": [0.15, 0.24, 0.15], "PBEsol": [0.11, 0.25, 0.12], "LDA": [0.12, 0.24, 0.13]}, "the_cell's_lowest_and_highest_optical_vibration_per_cm": {"PBEsol": [84, 810]}, "gap_eV": {"r²SCAN+rVV10": 4.77, "PBEsol": 4.17, "LDA": 4.12, "HSE06": 5.85, "dielectric-dependent hybrid": 6.38}, "dielectric-dependent_hybrid's_share_of_exact_exchange": 0.225, "space_group": {"r²SCAN+rVV10": "P-1", "PBEsol": "P-1", "LDA": "P-1"}, "a_b_c_A": {"r²SCAN+rVV10": [4.079, 4.071, 4.075], "PBEsol": [4.076, 4.066, 4.071], "LDA": [4.042, 4.03, 4.037]}, "angles_deg": {"r²SCAN+rVV10": [90.1, 90.1, 90.0], "PBEsol": [90.2, 90.2, 90.0], "LDA": [90.2, 90.2, 90.0]}, "volume_per_formula_unit_A3": {"r²SCAN+rVV10": 67.67, "PBEsol": 67.47, "LDA": 65.75}, "mean_polar_shift_of_Hf_along_a_b_c_A": {"r²SCAN+rVV10": [0.0, 0.0, 0.0], "PBEsol": [0.0, 0.0, 0.0], "LDA": [0.0, 0.0, 0.0]}, "mean_angle_at_the_anions_that_join_octahedra_deg": {"r²SCAN+rVV10": 157.5, "PBEsol": 156.5, "LDA": 155.6}, "as_a_film": {"normal_along_a_b_c": [0.71, 0.71, 0.0], "mean_stress_in_the_plane_GPa": {"r²SCAN+rVV10": -0.1, "PBEsol": -0.1, "LDA": -0.1}, "energy_over_the_stress-free_cell_meV_per_formula_unit": {"r²SCAN+rVV10": 0.2, "PBEsol": 0.5, "LDA": 0.6}}, "what_explains_them_in_r²SCAN+rVV10": {"by_element": {"Sr": {"mean_bond_A": 2.688, "shortest_bond_A": 2.519, "coordination": 8.2, "largest_shift_A": 0.15, "mean_PBEsol_born_charge_along_a_b_c_e": [2.53, 2.47, 2.53]}, "Hf": {"mean_bond_A": 2.077, "shortest_bond_A": 2.076, "coordination": 6.0, "largest_shift_A": 0.0, "mean_PBEsol_born_charge_along_a_b_c_e": [5.71, 5.72, 5.72]}, "O": {"largest_shift_A": 0.41, "mean_PBEsol_born_charge_along_a_b_c_e": [-2.75, -2.73, -2.75]}}, "framework's_bonds": {"ideal": 24, "lost": 0, "new": 0}, "valence_edge": {"over_the_mean_potential_at_the_oxygen_cores_eV": 121.5, "elements'_shares": {"O": 0.93}}, "conduction_edge": {"over_the_mean_potential_at_the_oxygen_cores_eV": 126.27, "elements'_shares": {"Hf": 0.83, "Sr": 0.11, "O": 0.06}}}, "changes": {"from": "perovskite SrHfO₃, stress-free", "1000 over the mean static permittivity": {"r²SCAN+rVV10": -0.1, "PBEsol": -0.2, "LDA": -0.4, "methods_agree_on_the_sign": "too close to tell"}, "the gap, in eV": {"r²SCAN+rVV10": -0.01, "PBEsol": -0.01, "LDA": -0.02, "HSE06": -0.01, "dielectric-dependent hybrid": -0.01, "methods_agree_on_the_sign": "too close to tell"}}, "r²SCAN+rVV10_structure": {"cell_A": [[4.079, -0.004, -4.084], [4.079, -0.004, 4.067], [-0.006, -8.143, 0.017]], "fractional_positions": {"Sr": "0.9740 0.0055 0.5001; 0.0260 0.9945 0.9999; 0.4739 0.4946 0.4999; 0.5261 0.5054 0.0001", "Hf": "0.0000 0.5000 0.7500; 0.0000 0.5000 0.2500; 0.5000 0.0000 0.7500; 0.5000 0.0000 0.2500", "O": "0.0146 0.5700 0.4999; 0.9854 0.4300 0.0001; 0.2171 0.2173 0.7131; 0.5152 0.9300 0.5001; 0.2171 0.2171 0.2869; 0.4848 0.0700 0.9999; 0.2828 0.7172 0.7866; 0.2830 0.7171 0.2134; 0.7172 0.2828 0.7134; 0.7829 0.7827 0.7869; 0.7170 0.2829 0.2866; 0.7829 0.7829 0.2131"}}, "run_times": ["a search with the learned potential PET-MAD, 2 runs (20 atoms): 60 to 61 s each on 16 vCPUs (AMD EPYC).", "PBEsol relaxation in VASP, 6 runs (20 atoms): 121 to 224 s each on 16 vCPUs (AMD EPYC, Intel Xeon).", "PBEsol forces on displaced atoms in VASP, 6 runs (20 atoms): 451 to 975 s each on 16 vCPUs (AMD EPYC, Intel Xeon).", "r²SCAN+rVV10 relaxation in VASP, 2 runs (20 atoms): 467 to 967 s each on 16 vCPUs (AMD EPYC).", "PBEsol permittivity and Born charges by perturbation theory in VASP, 3 runs (20 atoms): 544 to 855 s each on 16 vCPUs (AMD EPYC).", "r²SCAN+rVV10 forces on displaced atoms in VASP, 5 runs (20 atoms): 503 to 811 s each on 16 vCPUs (AMD EPYC).", "r²SCAN+rVV10 relaxation under constant forces in VASP (20 atoms): 780 s on 16 vCPUs (AMD EPYC).", "r²SCAN+rVV10 levels on a fine mesh in VASP (20 atoms): 389 s on 16 vCPUs (AMD EPYC).", "PBEsol relaxation under constant forces in VASP (20 atoms): 167 s on 16 vCPUs (AMD EPYC).", "PBEsol levels on a fine mesh in VASP, 3 runs (20 atoms): 195 to 229 s each on 16 vCPUs (AMD EPYC, Intel Xeon).", "LDA relaxation in VASP, 2 runs (20 atoms): 129 to 301 s each on 16 vCPUs (AMD EPYC).", "LDA forces on displaced atoms in VASP, 6 runs (20 atoms): 120 to 615 s each on 16 vCPUs (AMD EPYC, Intel Xeon).", "LDA permittivity and Born charges by perturbation theory in VASP (20 atoms): 624 s on 16 vCPUs (AMD EPYC).", "LDA relaxation under constant forces in VASP (20 atoms): 150 s on 16 vCPUs (AMD EPYC).", "LDA levels on a fine mesh in VASP (20 atoms): 118 s on 16 vCPUs (Intel Xeon).", "HSE06 single point in VASP, 2 runs (20 atoms): 659 to 683 s each on 32 vCPUs (AMD EPYC).", "dielectric-dependent hybrid single point in VASP (20 atoms): 358 s on 32 vCPUs (AMD EPYC)."]}